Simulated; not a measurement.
{"formula": "CsTmZnSe3", "space_group": "Cmcm", "property": "point defect", "of": {"defect": "N on Se's site", "site": ["Se", "4c", 0, 0.946, 0.25]}, "method": {"name": "DD-RSH-CAM supercell at one k-point, with the atoms held where r²SCAN+rVV10 left them after a search in PBEsol, and corrected for its size", "program": "VASP 6.6.1, with our DFT code for the band gap and the permittivities, and pydefect 0.10.1 for the correction", "known_error": "Four deep acceptors' levels were 0.4 to 1.2 eV deeper than measured."}, "notes": ["Charges from +3 to −1 were calculated, in a supercell of 48 atoms whose images lie 10.0 Å apart. There, at one mean-value k-point, away from Γ, VASP relaxed 21 defect structures with PBEsol, and then, with r²SCAN+rVV10, the best at each charge that the defect held. A relaxation stops, often at its first step in the second functional, once it is predicted to gain under 4 meV more in the first or 8 meV in the second, and that gain is counted. One that runs out of steps may have up to 50 meV left. The size correction (after Kumagai and Oba) uses a static permittivity of 6.7 to 12.2 by axis. Of two sites it is on the one that is lowest at a charge of −1, by 0.20 eV in PBEsol. Its other charges were started only there, and on another site its levels may differ.", "The remaining notes are on the crystal's structure and ground state.", "Tm is calculated as trivalent, with its 4f electrons held in the core, so their moment and levels are left out. Its PAW file is pslibrary's, regenerated with an added f projector that was set by agreement with VASP.", "Tm's empty 4f level may really lie below the conduction band, and narrow the gap.", "The gap in r²SCAN+rVV10 is usually too narrow, unless a real 4f level lies inside it."], "caution": "Some of these results are doubtful; see the notes after them.", "values": {"host_band_gap_eV": 3.66, "stable_charges": [3, 0, -1], "further_charges_may_be_stable": true, "transition_levels": [{"charges": "+3/0", "above_valence_band_eV": 0.22, "below_conduction_band_eV": 3.44}, {"charges": "0/-1", "above_valence_band_eV": 0.88, "below_conduction_band_eV": 2.78}]}, "structure": {"cell": {"a": 4.08, "b": 15.806, "c": 10.761}, "sites": [["Cs", "4c", 0, 0.2583, 0.25], ["Tm", "4a", 0, 0, 0], ["Zn", "4c", 0, 0.5407, 0.25], ["Se", "4c", 0, 0.946, 0.25], ["Se", "8f", 0, 0.3822, 0.5556]], "relaxed_in": "r²SCAN+rVV10", "starting_structure": "a measured one from the Crystallography Open Database"}, "ground_state": {"method": "r²SCAN+rVV10", "program": "our DFT code", "energy_above_hull_meV_per_atom": 0, "magnetic_order_without_4f_moments": "none"}, "notes_on_the_results": {"notes": ["VASP then ran DD-RSH-CAM on six of the defect's structures and on the perfect cell, with the atoms held. Those are the states that were stable in r²SCAN or might become so, and the hybrid hasn't tested any other charge. The valence-band top is the perfect cell's highest level, moved by r²SCAN's step from its k-point to the true top, and the gap of 3.7 eV is DD-RSH-CAM's by our DFT code. The 4f electrons of Tm are held in the core, so any band edge, level or trapping that they would bring is left out. DD-RSH-CAM's share of exact exchange falls from 100% at short range to 20% at long range, which is the inverse of the crystal's electronic permittivity, and is half way between at 0.4 Å.", "As the Fermi level rises through the gap, the defect's charge goes from +3 to 0, then −1. (+3/0) lies 0.22 eV above the valence-band top and 3.44 eV below the conduction-band bottom. It takes more than one electron at once (negative U), and there the charge +2 lies 0.09 eV higher and +1 lies 0.31 eV higher. (0/−1) lies 0.88 eV above the valence-band top and 2.78 eV below the conduction-band bottom.", "Counting from the valence-band top, the study from r²SCAN+rVV10's energies, in HSE06's gap of 3.1 eV, has (0/−1) at 0.43 eV. That puts (0/−1) 2.64 eV below HSE06's conduction-band bottom. That study's energy at a charge of 0 isn't plain r²SCAN's, whose self-interaction tends to spread a carrier. The trapped hole's energy is taken from its orbital, as calculated in the same structure without that carrier.", "At a charge of −1, it has 2 Zn at 2.07 Å and 2 Tm at 2.23 Å, where Se had 2 Zn at 2.53 Å and 2 Tm at 2.82 Å, and lies 0.6 Å off the site. At a charge of 0, with one unpaired electron and 76% of the atoms' spin on one N, it has 2 Zn at 2.08 Å and 2 Tm at 2.38 Å, where Se had 2 Zn at 2.53 Å and 2 Tm at 2.82 Å, and lies 0.7 Å off the site. At a charge of +3, it has 1 Zn at 2.00 Å, 2 Se at 2.00 Å and 1 Tm at 2.20 Å, where Se had 2 Zn at 2.53 Å and 2 Tm at 2.82 Å (of which 1 Tm is now 4.78 Å away and 1 Zn is now 4.27 Å away), and lies 2.3 Å off the site.", "At a charge of +2, DD-RSH-CAM leaves a force of 1.2 eV/Å, net of any in the perfect cell, on an atom of a localised state that misses being stable by 0.09 eV, so that state might gain up to some tenths of an eV by relaxing. With self-interaction taken out, the study in r²SCAN traps a hole 0.43 eV from the valence-band top, at a charge of 0. Methods can differ by half an eV or more on such a carrier, even on one structure.", "That near the valence-band top, and at so high a charge, (+3/0) may not lie in the gap at all, given the error of the correction for the cell's size.", "At a charge of +3 it has moved so far that it is really an interstitial beside a vacancy. Only the nearest neighbours are listed, so longer bonds may be left out.", "No starting structure put a second hole into the first one's distortion, so a state with two may lie lower than any here, which would deepen its level or add one."]}, "run_times": {"this_property": ["Our DFT code, r²SCAN DFPT permittivity and Born charges with their ground state (12 atoms, 81 k-points, 768-point k-mesh for the field's response in a reduced basis): 7.5 min on 16 vCPUs (AMD EPYC).", "Our DFT code, RPA@r²SCAN dielectric matrix at one q-point with its ground state (12 atoms, 3 k-points, 1,447 empty bands, 150 eV screening cutoff): 61 s on 16 vCPUs (Intel Xeon).", "Our DFT code, DD-RSH-CAM single point (12 atoms, 48 k-points): 2.6 min on 16 vCPUs (Intel Xeon).", "Our DFT code, DD-RSH-CAM's screened stand-in single point with band energies (12 atoms, 48 k-points, bands at 1 k-point): 3.5 min on 16 vCPUs (Intel Xeon).", "Our DFT code, r²SCAN single point, 2 runs (12 atoms): 14 s (48 k-points) and 20 s (120 k-points) on 4 vCPUs (Intel Xeon).", "Our DFT code, r²SCAN single point with band energies (12 atoms, 48 k-points, bands at 52 k-points): 13 s on 16 vCPUs (Intel Xeon).", "Our DFT code, r²SCAN single point with band energies, 2 runs (12 atoms): 13 s (48 k-points, bands at 8 k-points) and 27 s (81 k-points, bands at 4 k-points) on 4 vCPUs (Intel Xeon).", "Our DFT code, HSE06 single point with band energies (12 atoms, 48 k-points, bands at 1 k-point): 2.8 min on 16 vCPUs (Intel Xeon).", "Our DFT code, r²SCAN DFPT Γ-point phonons, permittivity and Born charges with their ground state (12 atoms, 81 k-points, 768-point k-mesh for the field's response in a reduced basis): 26 min on 16 vCPUs (Intel Xeon).", "pydefect, finite-size charge corrections, 35 runs: 2 to 4 s each on 4 vCPUs, summing to 85 s.", "Its runs, timed or not, include those on the perfect crystal, and the semilocal search for the defect's structures."]}}